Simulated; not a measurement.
{"formula": "Tl3NbO4", "space_group": "Imm2", "property": "Bader charges", "method": {"name": "r²SCAN, with Bader's analysis of the density", "program": "our DFT code", "known_error": "In our tests on over 100 crystals, our DFT code's and VASP's mean charges of an element differed by 0.01 e in the median, and by about 0.3 e at most, in perchlorates, where our DFT code's match a calculation with all the electrons."}, "notes": ["A Bader charge is not an oxidation state: in a salt it's usually smaller, and in an alloy it also counts how the atoms share the space.", "Our own script averages the atoms' charges, and gives any maximum of the density on a bond between two like atoms of a non-metal or metalloid to those atoms.", "The values leave out spin–orbit coupling.", "The remaining notes are on the crystal's structure and ground state.", "The gap in r²SCAN is typically 20 to 30% too narrow, by our tests.", "With spin–orbit coupling a gap in r²SCAN is usually too narrow, so it needn't be nearer the real one than the gap without."], "structure": {"cell": {"a": 6.18, "b": 8.409, "c": 6.594}, "sites": [["Tl", "2a", 0, 0, 0], ["Tl", "4d", 0, 0.2308, 0.4632], ["Nb", "2b", 0, 0.5, 0.9524], ["O", "4c", 0.2437, 0, 0.3023], ["O", "4d", 0, 0.3197, 0.1105]], "relaxed_in": "r²SCAN", "starting_structure": "a calculated one, made by putting other elements into a structure from the Materials Project or the Crystallography Open Database and relaxing it with the learned potential PET-OMat"}, "values": {"mean_charges_e": {"Tl": 0.73, "Nb": 2.64, "O": -1.21}, "mean_basin_volumes_Å3": {"Tl": 31.0, "Nb": 11.8, "O": 16.6}}, "ground_state": {"method": "r²SCAN", "program": "our DFT code", "energy_above_hull_meV_per_atom": 0, "magnetic_order": "none"}, "run_times": {"this_property": ["Our DFT code, r²SCAN single point with Bader charges (8 atoms, 6×6×6 k-mesh): 15 s on 4 vCPUs (Intel Xeon)."]}}